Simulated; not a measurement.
{"formula": "PbGa2UCl8", "space_group": "P2/m", "property": "band gap", "method": {"name": "HSE06, without phonons or spin–orbit coupling", "program": "dft", "known_error": "We have no test on such magnets, and in our tests on four magnetic dioxides of actinides HSE06 missed the measured gap by 0.3 eV on average."}, "notes": ["The least direct gap is taken within one spin.", "Spin–orbit coupling, which is left out, splits a partly filled f shell, and may change this gap markedly.", "Coordinates of k are in the reciprocal axes of the conventional cell.", "The remaining notes are on the crystal's structure and ground state.", "A partly filled 5f shell has several states in r²SCAN, and a calculation can end in one that is up to 0.1 eV per atom above the lowest, with another gap and another ranking of the magnetic orders. In our tests against measurement, r²SCAN bound uranium's fluorides and chlorides too strongly, by 0.06 to 0.24 eV per atom, and most at its highest valences.", "The ground state's moments on uranium are the spins alone, without the orbital moments that spin–orbit coupling brings. The real moments on uranium, and their order, may be quite different, or they may vanish.", "r²SCAN puts the filled 5f levels of uranium too high and the empty ones too low, so the real gap may be much wider than r²SCAN's, as it was by 1.5 to 2 eV in our tests of three dioxides.", "r²SCAN+rVV10 can choose the wrong magnetic order, or give one to a crystal that really has none."], "caution": "Some of these results are doubtful; see the notes after them.", "values": {"band_gap_eV": 2.59, "gap_type": "between opposite spins", "valence_top_at": "zone-boundary point k = (0.5, 0.5, 0)", "conduction_bottom_at": "zone-boundary point k = (0, 0, 0.5)", "least_direct_gap_eV": 2.61, "least_direct_gap_at": "zone-boundary point k = (0.5, 0.5, 0)", "band_gap_with_spin_orbit_eV": null}, "structure": {"cell": {"a": 6.919, "b": 8.596, "c": 6.185, "beta": 94.67}, "sites": [["Pb", "1a", 0, 0, 0], ["Ga", "2l", 0.5, 0.2332, 0.5], ["U", "1b", 0, 0.5, 0], ["Cl", "2m", 0.2459, 0, 0.3937], ["Cl", "2n", 0.2061, 0.5, 0.3625], ["Cl", "4o", 0.2299, 0.2688, 0.8823]], "relaxed_in": "r²SCAN+rVV10", "starting_structure": "a calculated one from the Alexandria database"}, "ground_state": {"method": "r²SCAN+rVV10", "program": "dft", "energy_above_hull_meV_per_atom": 140, "band_gap_eV": 1.07, "band_gap_with_spin_orbit_eV": 0.9, "magnetic_order": "ferromagnetic", "kind_of_order_is_decided_in_this_method": false}, "notes_on_the_results": {"notes": ["The valence top is in the minority spin, and the conduction bottom in the other.", "HSE06's state is the lower of two that were found with the d or f orbitals filled differently, by 9 meV per atom.", "HSE06 with spin–orbit coupling isn't set up here for magnets. The change that the coupling makes in r²SCAN+rVV10 would leave a gap of 2.42 eV, but what it does to this partly filled shell there needn't hold in HSE06.", "The remaining notes are on the crystal's structure and ground state.", "The crystal's relaxation moved far from the starting structure.", "The magnetic order is undecided, since the lowest states are too close to rank with confidence.", "The magnetic order is in doubt, since the runs that ranked the orders may have filled the orbitals differently."]}, "run_times": {"this_property": ["HSE06 single point with band energies, 2 runs (12 atoms, 24 k-points, bands at 6 k-points, spin-polarised): 6.7 to 7.4 min each on 16 vCPUs.", "PBEsol+U single point, 2 runs (12 atoms, 8 k-points, spin-polarised): 12 to 29 s each on 4 vCPUs (Intel Xeon).", "PBEsol+U search for the lowest filling of the orbitals (12 atoms, 8 k-points, spin-polarised, light settings): 2.1 min on 4 vCPUs (Intel Xeon).", "Together these used 3.9 vCPU-hours."]}}